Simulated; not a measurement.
{"formula": "Cu2ZnGeTe3S", "space_group": "Cm", "property": "point defect", "of": {"defect": "V on Zn's site"}, "method": {"name": "r²SCAN+rVV10 supercell at one k-point, searched from several starting structures in PBEsol, corrected for its size, and set against HSE06's band edges", "program": "VASP 6.6.1, with our DFT code for the band edges and the permittivity, and pydefect 0.10.1 for the correction", "known_error": "Twenty-nine levels of Ti to Cu, nearly all in tetrahedral semiconductors, were 0.2 eV from measured ones on average, but both in gaps of over 3.5 eV were 0.8 too high; formation energies were 0.5 eV off for Schottky and Frenkel pairs, nearly all in halides, and a like calculation of neutral oxygen vacancies was 0.8 eV off; those tests had no host whose gap r²SCAN closes."}, "notes": ["Charges from +3 to −1 were calculated, in a supercell of 48 atoms whose images lie 10.9 Å apart. There, at one mean-value k-point, away from Γ, VASP relaxed 27 defect structures with PBEsol, and then, with r²SCAN+rVV10, the best at each charge that the defect held. A relaxation stops, often at its first step in the second functional, once it is predicted to gain under 4 meV more in the first or 8 meV in the second, and that gain is counted. One that runs out of steps may have up to 50 meV left. The size correction (after Kumagai and Oba) uses a static permittivity of 10.8 to 11.8 by axis, from our DFT code's perturbation theory with r²SCAN. That functional gives this crystal next to no gap, so the permittivity is a rough one, from a coarse k-mesh that avoids the points of high symmetry, and with the response to a field in HSE06.", "Where V has a partly filled d or f shell, its levels are less sure, since r²SCAN misplaces such a shell.", "The remaining notes are on the crystal's structure and ground state.", "r²SCAN+rVV10 puts Cu's and Ag's filled d levels too high, so such a compound's gap is typically 0.6 to 1.1 eV too narrow, and can close."], "caution": "Some of these results are doubtful; see the notes after them.", "values": {"host_band_gap_eV": 0.49, "stable_charges": [1, 0], "transition_levels": [{"charges": "+1/0", "above_valence_band_eV": 0.27, "below_conduction_band_eV": 0.22}], "formation_energy_with_fermi_level_at_valence_band_top_eV": {"+1": 0.94, "0": 1.21, "-1": 2.22}, "formation_energy_with_fermi_level_in_mid_gap_eV": 1.19, "growth_for_these_energies": {"favours_the_defect": "most", "chemical_potentials_from_elements_at_0_K_eV": {"V": -1.73, "Zn": -0.93}, "in_equilibrium_with": ["the phases into which the crystal would decompose, in its place", "elemental Ge", "solid GeTe from Alexandria", "solid ZnS from the Materials Project", "solid V₃S₄ from the Materials Project", "solid ZnTe from the Materials Project"]}, "unpaired_electrons": {"+1": 2, "0": 3}, "capture_of_a_carrier": {"charge_before": 0, "captures": "hole", "zero_phonon_line_eV": 0.27, "relaxation_energy_eV": 0.12, "mean_phonon_energy_meV": 21, "huang_rhys_factor": 5.5, "classical_barrier_to_nonradiative_capture_eV": 0.05, "emission_peak_if_radiative_eV": null, "emission_width_at_300_K_eV": null}}, "structure": {"cell": {"a": 8.185, "b": 8.263, "c": 7.051, "beta": 124.96}, "sites": [["Cu", "4b", 0, 0.2235, 0], ["Zn", "2a", 0.4655, 0, 0.4591], ["Ge", "2a", 0.0059, 0, 0.4673], ["Te", "2a", 0.613, 0, 0.2034], ["Te", "4b", 0.1221, 0.2503, 0.7407], ["S", "2a", 0.112, 0, 0.2246]], "relaxed_in": "r²SCAN+rVV10", "starting_structure": "a calculated one from the Open Quantum Materials Database"}, "ground_state": {"method": "r²SCAN+rVV10", "program": "our DFT code", "energy_above_hull_meV_per_atom": 61, "magnetic_order": "none"}, "notes_on_the_results": {"notes": ["Aligned by the mean electrostatic potential, HSE06's valence-band top lies 0.41 eV below r²SCAN+rVV10's, and its conduction-band bottom 0.11 eV above r²SCAN+rVV10's, whose bands overlap by 0.03 eV with the supercell's settings. Since its bands meet or nearly do, r²SCAN+rVV10's edges needn't be the same states as HSE06's, so whatever rests on them is rough. Spin–orbit coupling is left out, and may narrow that gap by up to a few tenths of an eV. Unless it is said below, a deep level stays put while those edges move, so its depth changes by that edge's shift.", "At a charge of +1, with two unpaired electrons and 81% of the atoms' spin on one V, it has 1 S at 2.33 Å and 3 Te at 2.69 Å, where Zn had 1 S at 2.37 Å and 3 Te at 2.63 to 2.68 Å. At a charge of 0, with three unpaired electrons and 89% of the atoms' spin on one V, it has 1 S at 2.38 Å and 3 Te at 2.68 to 2.73 Å, where Zn had 1 S at 2.37 Å and 3 Te at 2.63 to 2.68 Å, and lies 0.3 Å off the site.", "These energies put the crystal 61 meV per atom above its competing phases of other formulas, so it is taken as level with them, which narrows the chemical potentials' range or fixes them.", "At a charge of 0 the defect can capture a hole from the valence-band top, which frees 0.27 eV. The atoms then move, by 3.4 amu^½ Å in mass-weighted distance, and give 0.12 eV to phonons, so the emission peaks at 0.15 eV. Of that relaxation, 0.03 eV is the correction for the cell's size, mostly for the ions' polarisation beyond it. The motion and its forces are only those within the cell. By the forces that set off that motion, the phonons' mean energy is 21 meV, and so the Huang–Rhys factor is 5.5. That makes the band 0.12 eV wide at half its height in the cold, and 0.19 eV at 300 K. The two states' parabolas cross 0.05 eV up, which is the classical barrier to capture without light. Any error in HSE06's gap passes into these energies. Stiff modes rule the phonons' mean energy, so the Huang–Rhys factor is a lower bound. This isn't the light of a transition within V's own d or f shells, which wasn't calculated. By these energies so much of what the capture frees goes to phonons that it would hardly give light, so its peak and width are only for information. In our tests in GaN, this method's emission peaks were 0.15 to 0.9 eV too low.", "These numbers aren't settled, and are only for information. With the Fermi level at the valence-band top, the formation energy came out at 1.60 eV at a charge of +2.", "No growth is in equilibrium with so unstable a crystal. Its own atoms' chemical potentials are on average 0.06 eV higher than those that are used, and one element's may be many times that, which would shift the formation energies, but not the levels.", "At a charge of −1, where it isn't stable, the last carriers may be the band's own, which only so small a cell holds near the defect. The level (+1/0) lies inside r²SCAN's own valence band, and would leave the gap if it moved with that edge to HSE06's. Only the nearest neighbours are listed, so longer bonds may be left out."]}, "run_times": {"this_property": ["Our DFT code, r²SCAN single point, 2 runs (8 atoms): 25 s (60 k-points) and 35 s (200 k-points) on 4 vCPUs (Intel Xeon).", "Our DFT code, r²SCAN single point with band energies, 4 runs (8 atoms): from 14 s (100 k-points, bands at 4 k-points) to 1.8 min (128 k-points, bands at 1,053 k-points) on 4 vCPUs (Intel Xeon), summing to 3.5 min.", "Our DFT code, HSE06 single point with band energies, 2 runs (8 atoms, 75 k-points): 76 s (bands at 5 k-points) and 1.9 min (bands at 3 k-points) on 16 vCPUs (AMD EPYC).", "Our DFT code, HSE06 single point (8 atoms, 75 k-points): 72 s on 16 vCPUs (AMD EPYC).", "Our DFT code, r²SCAN DFPT permittivity and Born charges with their ground state, stopped by an error (8 atoms, 45 k-points): 2.6 min on 16 vCPUs (AMD EPYC).", "Our DFT code, HSE06 DFPT permittivity and Born charges with their ground state (8 atoms, 45 k-points): 14 min on 16 vCPUs (AMD EPYC).", "Our DFT code, r²SCAN DFPT Γ-point phonons with their ground state (8 atoms, 45 k-points): 30 min on 4 vCPUs (AMD EPYC 9R45).", "pydefect, finite-size charge corrections, 30 runs: 2 to 3 s each on 4 vCPUs, summing to 62 s.", "Its runs, timed or not, include those on the perfect crystal, and any on an element, but not those behind its hull of competing phases."]}}